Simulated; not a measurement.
{"step": "dmap* → CH3CHCH2N(CH3)CH3* + O*", "abbreviations": {"dmap": "1-dimethylamino-2-propoxide, C5H12NO"}, "face": "NiSi(111)", "about": "Part of a network of reactions for the thermal atomic layer deposition of NiSi on itself. The slab was cut from the crystal at rev-vdW-DF2's lattice (a = 5.156, b = 3.364, c = 5.600 Å), and is 8.2 Å thick, with its lowest 57% of atoms held and Ni and Si outermost. In rev-vdW-DF2 it had the lowest surface energy, by only 1 to 3%, of 39 endings of 9 low-index faces that aren't polar, each in its smallest cell, at chemical potentials midway between those of the film's equilibria with its two neighbouring solids. In rev-vdW-DF2's tests of this slab with Cl, CO and an adatom, a finer k-mesh than the energies' moved an energy of adsorption by up to 0.01 eV (0.8%), a wider cell (where the site was the same) by 0.009 eV (0.7%), and more held layers by 0.03 eV (2.3%), where the percentages are of those energies' mean size.", "method": "Plane-wave PAW DFT in our DFT code. rev-vdW-DF2 made the structures and vibrations, from starts that learned potentials proposed, and r²SCAN+rVV10, optB88-vdW and RPBE are single points on those structures. optB88-vdW is close kin to rev-vdW-DF2, so their agreement shows little, and RPBE has no dispersion, so it binds large fragments too weakly. A star marks what is adsorbed. Each fragment is alone in its cell on a clean face, where a film that grows is crowded and rough. Energies are electronic, with no zero-point energy unless they say so. The slab is Ni42Si48, with its lowest 51 atoms held, in a cell of 1.16 nm² by 25 Å, with a dipole correction. Its k-mesh is 2×2 shifted for structures and 3×3 shifted for energies, which are extrapolated from a Gaussian smearing of 0.2 eV. Each energy had a search for lower electronic states. rev-vdW-DF2's also tested for a magnet, and the other methods have spin only where it found one. Wavenumbers are with the slab held still, so by the reduced mass the stretch of a bond to one of its atoms is too low, by up to about half where that atom is much the lighter. Reactants and products are each at their lowest found, and apart, from runs that aren't among those timed here. Atoms count as bonded within 1.22 times the sum of their covalent radii plus 0.1 Å, and hollows of different stacking aren't told apart.", "search": "The learned potential PET-MAD began 18 scans and 40 guesses with the bonds half made, and refined the lowest, which it also tried at 24 other places. Another learned potential climbed from 32 copies of the lowest tops. DFT tried 4 of the lowest paths, and a lower one may exist. Moves between sites and conformers are taken to be faster than the step. One calculator jumped between all these structures, which is the likely cause of any warning on its trajectory's energy.", "known_errors": ["Against 15 barriers of small molecules on Ru, Rh, Ir and NiAl, derived from measurements (three are those of functionals that match molecular beams, one of them RPBE), the mean absolute error was 0.41 eV (46% of the mean size) in rev-vdW-DF2, 0.50 (55%) in r²SCAN+rVV10, 0.35 (39%) in optB88-vdW and 0.16 (18%) in RPBE. On average rev-vdW-DF2 put the 7 from the gas 0.56 eV (77%) too low, the 5 splittings on the surface 0.29 eV (31%) too low and the 3 recombinations 0.28 eV (22%) too high. In rev-vdW-DF2, 29 differences between them of over 0.2 eV (0.87 on average) were 58% off, and 86% had the right sign. So rev-vdW-DF2 missed our pass mark (0.2 eV and 25%, with differences under 50% off and 85% right in sign). RPBE met it. Trends between faces are barely tested. No measured case had a halogen, a precursor or a large ligand, or was on Mo or a silicide.", "A random 162 steps were searched again on PET-MAD alone, about three times as hard and from another seed. In rev-vdW-DF2 its top was over 0.1 eV lower (about 14% of a typical barrier) in 24, and that much higher in 11. Only 10 of the lower ones were converged saddles that lead to the products, and those were at most 0.5 eV lower.", "As a test of the program alone, VASP made r²SCAN+rVV10 single points on the same structures for 1099 steps of smaller fragments without spin. Its barriers differed from our DFT code's by a mean 0.004 eV (0.6% of their mean size), and by at most 0.03."], "outcome": "The top is a saddle that was converged on DFT's forces, with a negative curvature along its mode. DFT relaxations from its two sides gave the structures before and after it. Those could stop at 0.05 eV/Å, so either may be a shelf and no true minimum.", "top_above_the_reactants_eV": {"rev-vdW-DF2": 1.03, "r²SCAN+rVV10": 1.11, "optB88-vdW": 1.06, "RPBE": 1.16, "range": "0.13 eV, 12% of their mean size (0.08 eV without RPBE)"}, "reaction_energy_eV": {"rev-vdW-DF2": -1.2, "r²SCAN+rVV10": -1.32, "optB88-vdW": -1.21, "RPBE": -1.12, "range": "0.20 eV, 16% of their mean size (0.12 eV without RPBE)", "signs": "agree"}, "rates": {"about": "By transition-state theory, at kT/h over the highest in free energy of the top and the two sides, with no tunnelling, diffusion or count of equivalent paths. Where two fragments meet, a constant is per site, and is to be multiplied by both coverages. The adsorbate's atoms vibrate harmonically on a rigid slab, with imaginary modes and those under 50 cm⁻¹ raised to that, which understates the entropy of what is loosely bound.", "°C": [200, 300, 400], "forward": {"rev-vdW-DF2_zero_point_change_to_the_top_eV": -0.15, "rev-vdW-DF2_prefactor_over_the_top_at_300_°C_per_s": "1.3e+13", "log10_rate_constant_per_s": {"rev-vdW-DF2": [3.6, 5.3, 6.5], "r²SCAN+rVV10": [2.7, 4.6, 5.9], "optB88-vdW": [3.3, 5.1, 6.3], "RPBE": [2.3, 4.2, 5.6], "range": [1.3, 1.1, 0.9], "range_without_RPBE": [0.9, 0.7, 0.6]}}, "backward": {"rev-vdW-DF2_zero_point_change_to_the_top_eV": -0.1, "rev-vdW-DF2_prefactor_over_the_top_at_300_°C_per_s": "1.6e+13", "log10_rate_constant_per_s": {"rev-vdW-DF2": [-9.6, -5.6, -2.7], "r²SCAN+rVV10": [-11.8, -7.4, -4.2], "optB88-vdW": [-10.0, -5.9, -3.0], "RPBE": [-10.0, -5.9, -3.0], "range": [2.2, 1.8, 1.5], "range_without_RPBE": [2.2, 1.8, 1.5]}}}, "in_rev-vdW-DF2": {"apart": {"dmap*": "O to 1 Si; N to 1 Si", "CH3CHCH2N(CH3)CH3*": "C to 1 Si; N to 1 Ni", "O*": "O to 2 Si"}, "along_the_path": {"before": {"eV_against_the_top_on_the_structures_mesh": -0.8, "parting_C5–O7_Å": 1.45, "bonded": "O to 2 Si; N to 1 Si"}, "top": {"eV_against_the_top_on_the_structures_mesh": 0.0, "parting_C5–O7_Å": 2.09, "bonded": "O to 2 Si; N to 1 Si"}, "after": {"eV_against_the_top_on_the_structures_mesh": -0.83, "parting_C5–O7_Å": 2.94, "bonded": "O to 2 Si; H to 1 Ni and 1 Si; N to 1 Si"}}, "at_the_top": {"bonds_to_the_slab_Å": {"O7–Si(s)": [1.75, 1.76], "N11–Si(s)": [2.11]}, "own_bonds_Å": {"C1–C5": 1.48, "C5–C8": 1.45, "C8–H10": 1.16, "C8–N11": 1.5, "N11–C12": 1.49, "N11–C16": 1.49}, "bader_charge_e": -1.3, "bader_charges_e": {"C1": 0.03, "C5": 0.07, "O7": -1.5, "C8": 0.23, "N11": -1.09, "C12": 0.27, "C16": 0.27}, "work_function_eV": {"clean": 4.92, "with_it": 3.33}, "largest_move_of_a_slab_atom_Å": 0.1, "wavenumbers_cm-1": "279i 53 80 102 165 170 183 203 223 244 272 294 335 370 425 436 454 511 516 748 787 865 912 976 993 1004 1072 1076 1131 1149 1174 1210 1227 1285 1350 1354 1374 1386 1414 1420 1422 1428 1430 1441 1453 2284 2884 2887 2918 2919 2924 3005 3007 3027 3031 3032 3124", "structure_Å": "C1 0.00 0.00 3.31; H2 -1.07 -0.26 3.29; H3 0.55 -0.75 2.71; H4 0.37 -0.10 4.35; C5 0.24 1.37 2.79; H6 -0.55 2.11 2.88; O7 -0.40 1.05 0.83; C8 1.62 1.75 2.56; H9 2.24 1.56 3.46; H10 2.08 1.05 1.77; N11 1.91 3.14 2.05; C12 3.24 3.54 2.61; H13 3.53 4.51 2.17; H14 3.99 2.79 2.34; H15 3.15 3.63 3.70; C16 0.90 4.15 2.44; H17 1.26 5.14 2.10; H18 -0.06 3.95 1.96; H19 0.78 4.17 3.54; Si(s) -1.14 2.21 -0.28; Si(s) 0.61 0.14 -0.27; Si(s) 2.17 3.03 -0.03"}}, "notes": ["Past the top further bonds part, to give CH3CHCHN(CH3)CH3* + H* + O*, so the path doesn't end at the equation's products, and any backward rate follows only from detailed balance."], "run_times": ["a search for a fragment's poses with the learned potential PET-MAD (109 atoms): 929 s on 16 vCPUs (AMD EPYC).", "a search for a step's saddles with the learned potential PET-MAD (109 atoms): 1,393 s on 16 vCPUs (AMD EPYC).", "rev-vdW-DF2 search for a saddle and its ends in our DFT code, with the learned potential PET-MAD choosing the steps, 2 runs (109 atoms): 509 to 809 s each on 16 vCPUs (AMD EPYC).", "rev-vdW-DF2 relaxation of a slab in our DFT code (90 atoms): 40 s on 16 vCPUs (AMD EPYC).", "rev-vdW-DF2 single point on a slab in our DFT code, with a search for lower electronic states, 3 runs (90 to 109 atoms): 27 to 419 s each on 16 vCPUs (AMD EPYC).", "r²SCAN+rVV10 single point on a slab in our DFT code, with a search for lower electronic states, 2 runs (90 to 109 atoms): 126 to 706 s each on 16 vCPUs (AMD EPYC, Intel Xeon).", "optB88-vdW single point on a slab in our DFT code, with a search for lower electronic states, 2 runs (90 to 109 atoms): 44 to 76 s each on 16 vCPUs (AMD EPYC).", "RPBE single point on a slab in our DFT code, with a search for lower electronic states, 2 runs (90 to 109 atoms): 29 to 139 s each on 16 vCPUs (AMD EPYC, Intel Xeon).", "searches for saddles and their ends with a learned potential, and not DFT (109 atoms): 9 s on one shared H100.", "rev-vdW-DF2 force constants of an adsorbate by finite differences in our DFT code, 4 runs (109 atoms): 432 to 882 s each on 16 vCPUs (AMD EPYC)."]}